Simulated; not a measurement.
{"formula": "RhPd4Cu5", "space_group": "P4/mmm", "property": "Bader charges", "method": {"name": "r²SCAN, with Bader's analysis of the density", "program": "our DFT code", "known_error": "In our tests on over 100 crystals, our DFT code's and VASP's mean charges of an element differed by 0.01 e in the median, and by about 0.3 e at most, in perchlorates, where our DFT code's match a calculation with all the electrons."}, "notes": ["A Bader charge is not an oxidation state: in a salt it's usually smaller, and in an alloy it also counts how the atoms share the space.", "Our own script averages the atoms' charges, and gives any maximum of the density on a bond between two like atoms of a non-metal or metalloid to those atoms.", "Electrons between the atoms, as in an electride, count as an atom's unless the density has a maximum there.", "The remaining notes are on the crystal's structure and ground state.", "r²SCAN can give a metal moments that are too large, or that the real one lacks, and can choose the wrong order."], "caution": "The crystal's structure or ground state is in some doubt; see the notes after the results.", "values": {"mean_charges_e": {"Rh": -0.17, "Pd": -0.26, "Cu": 0.25}, "mean_basin_volumes_Å3": {"Rh": 15.2, "Pd": 15.6, "Cu": 10.8}}, "structure": {"cell": {"a": 2.995, "c": 14.664}, "sites": [["Rh", "1a", 0, 0, 0], ["Pd", "2g", 0, 0, 0.1976], ["Pd", "2g", 0, 0, 0.3991], ["Cu", "1d", 0.5, 0.5, 0.5], ["Cu", "2h", 0.5, 0.5, 0.0972], ["Cu", "2h", 0.5, 0.5, 0.2988]], "relaxed_in": "r²SCAN", "starting_structure": "a calculated one from the Alexandria database"}, "ground_state": {"method": "r²SCAN", "program": "our DFT code", "energy_above_hull_meV_per_atom": 44, "magnetic_order": "ferromagnetic", "kind_of_order_is_decided_in_this_method": false}, "notes_on_the_results": {"notes": ["The remaining notes are on the crystal's structure and ground state.", "The magnetic order is undecided, since the lowest states are too close to rank with confidence.", "The ground state leaves out spin–orbit coupling, which is strong on Rh, and can change or remove the moments, and with them the order and any gap."]}, "run_times": {"this_property": ["Our DFT code, r²SCAN single point with Bader charges (10 atoms, 676 k-points, spin-polarised): 2.3 min on 4 vCPUs (Intel Xeon)."]}}